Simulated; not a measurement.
{"formula": "Co4Ga3Sn", "space_group": "R-3m", "property": "altermagnetism and spin splitting", "method": {"name": "r²SCAN", "program": "dft", "known_error": "Its classing of a given order agreed with a second analysis for all 137 antiferromagnets in our tests, so it is as sure as the calculated order and structure."}, "notes": ["The values leave out spin–orbit coupling.", "The remaining notes are on the crystal's structure and ground state.", "r²SCAN puts the magnetic metals Cr, Fe and Co too low in energy beside many of their compounds, so one that has been made can seem unstable, most of all where that element is among its competing phases. r²SCAN puts grey tin, the reference for Sn, about 0.1 eV per atom too far below white tin, the metal (against the real difference in Mehl et al., arXiv:2010.07168). So a metal's formation energy can be about 0.1 eV too high for each Sn atom, as our fit to measured intermetallics also finds, with a wide scatter. That changes its energy above the hull only where elemental Sn is a competing phase.", "r²SCAN can give a metal moments that are too large, or that the real one lacks, and can choose the wrong order."], "caution": "The crystal's structure or ground state is in some doubt; see the notes after the results.", "structure": {"cell": {"a": 4.119, "c": 20.573}, "sites": [["Co", "6c", 0, 0, 0.1196], ["Co", "6c", 0, 0, 0.3725], ["Ga", "3a", 0, 0, 0], ["Ga", "6c", 0, 0, 0.2536], ["Sn", "3b", 0, 0, 0.5]], "relaxed_in": "r²SCAN", "starting_structure": "a calculated one from the Alexandria database"}, "values": {"is_altermagnet": false, "largest_spin_moment_within_a_sphere_μB": 0.99}, "ground_state": {"method": "r²SCAN", "program": "dft", "energy_above_hull_meV_per_atom": 96, "magnetic_order": "antiferromagnetic", "kind_of_order_is_decided_in_this_method": false}, "notes_on_the_results": {"notes": ["In the calculated order, spins are opposed in all of the Co2–Co2 pairs at 2.87 Å and in none of the Co1–Co2 pairs at 2.90 Å. An element's sites are numbered as they come in the structure. The real crystal's pattern can be another.", "It isn't an altermagnet, since a translation takes one spin's atoms to the other's, which makes the two spins' bands the same at every k-point. None of the orders that were searched is one.", "The remaining notes are on the crystal's structure and ground state.", "The magnetic order is undecided, since the lowest states are too close to rank with confidence."]}}